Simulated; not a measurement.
{"formula": "AsSe2", "space_group": "C2", "property": "electronic permittivity and Born charges", "method": {"name": "HSE06 perturbation theory, with the ions held, on the structure from r²SCAN+rVV10", "program": "dft", "known_error": "In our tests of HSE06 on 19 crystals without moments, the electronic permittivity was typically 2% from the measured one, and at worst 35% too low."}, "notes": ["Those differ slightly, which adds to the error of any difference between the runs, and can by itself fail a check.", "The indices and the reflectance, at normal incidence, hold well below the gap and above the vibrations, and the polarisability is by Clausius and Mossotti's relation. A single permittivity is a mean over directions, and the single index and the reflectance follow from the mean electronic permittivity. The principal indices are listed lowest first, and the birefringence is their spread.", "Tensors have x along a and y in the plane of a and b, and a Born tensor is that of the atom at its site's listed position, with a row for each direction of the field. An element's sites are numbered in the structure's order.", "The structure's stability wasn't tested in HSE06.", "The remaining notes are on the crystal's structure and ground state.", "The gap in r²SCAN+rVV10 is typically 20 to 30% too narrow, by our tests."], "caution": "Some of these results are doubtful; see the notes after them.", "values": {"electronic_permittivity": 9.17, "refractive_index": 3.03, "principal_refractive_indices": [2.536, 3.104, 3.381], "birefringence": 0.845, "reflectance_below_the_gap": 0.253, "electronic_polarisability_Å3_per_formula_unit": 13.9, "electronic_permittivity_tensor": [[11.4, 0, -0.05], [0, 9.64, 0], [-0.05, 0, 6.43]], "born_charges_e": [{"site": "As1", "mean": 2.22, "tensor": [[2.46, -0.04, -1.14], [0.29, 3.3, -0.3], [-0.46, -0.05, 0.89]]}, {"site": "As2", "mean": 2.27, "tensor": [[2.58, -0.31, 0.91], [0.09, 3.24, 0.33], [0.3, -0.14, 0.99]]}, {"site": "Se1", "mean": -0.79, "tensor": [[-0.65, 0.81, -1.04], [0.38, -1.18, 0.28], [-0.38, 0.3, -0.53]]}, {"site": "Se2", "mean": -0.72, "tensor": [[-0.55, 0.61, 0.97], [0.21, -1.29, -0.17], [0.32, -0.16, -0.3]]}, {"site": "Se3", "mean": -1.49, "tensor": [[-1.97, 0.12, -0.15], [0.36, -1.96, 0.04], [-0.14, 0.05, -0.53]]}, {"site": "Se4", "mean": -1.5, "tensor": [[-1.87, -0.18, 0.46], [-0.23, -2.11, 0.02], [0.37, 0.05, -0.51]]}]}, "structure": {"cell": {"a": 15.449, "b": 4.167, "c": 11.925, "beta": 124.1}, "sites": [["As", "4c", 0.1322, 0, 0.4403], ["As", "4c", 0.1841, 0.9133, 0.059], ["Se", "4c", 0.0333, 0.2789, 0.932], ["Se", "4c", 0.0916, 0.3678, 0.5662], ["Se", "4c", 0.168, 0.7924, 0.8515], ["Se", "4c", 0.2039, 0.3793, 0.3512]], "relaxed_in": "r²SCAN+rVV10", "starting_structure": "a calculated one from the Alexandria database"}, "ground_state": {"method": "r²SCAN+rVV10", "program": "dft", "energy_above_hull_meV_per_atom": 15, "magnetic_order": "none"}, "notes_on_the_results": {"notes": ["The field's k-mesh was a little too coarse. So HSE06's response is corrected by two thirds of the change that r²SCAN shows from that mesh to a converged one, since HSE06's electronic permittivity changed by about that share in our tests. Uncorrected, the mean electronic permittivity is 8.87.", "Light that passes straight through the layers has indices of 3.104 and 3.381, which differ by 0.276.", "Where the gap without exact exchange is narrow or closed, as it is here, HSE06's electronic permittivity can be far off."]}, "run_times": {"this_property": ["HSE06 single point (12 atoms, 36 k-points): 29 s on 16 vCPUs (AMD EPYC).", "HSE06 DFPT permittivity and Born charges with their ground state (12 atoms, 36 k-points): 20 min on 32 vCPUs (AMD EPYC).", "r²SCAN DFPT permittivity and Born charges with their ground state (12 atoms, 36 k-points): 2.0 min on 16 vCPUs (AMD EPYC).", "r²SCAN DFPT permittivity and Born charges with their ground state (12 atoms, 80 k-points, further k-points of its own for the field's response): 67 s on 16 vCPUs (AMD EPYC).", "Together these used 12 vCPU-hours."]}}